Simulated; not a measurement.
{"material": "amorphous Si₈₈Ti₁₂ oxide", "family": "silicate glasses and oxynitrides", "design": {"base": "Si", "second": "Ti", "second_percent": 12, "third": null, "third_percent": 0, "fourth": null, "fourth_percent": 0, "nitrogen": 0}, "nominal_atomic_percent": {"O": 66.67, "Si": 29.33, "Ti": 4.0}, "method": "One cell of this glass, which learned potentials quenched from the melt and DFT then relaxed. One cell's values scatter about the glass's. Springs kept the hot anions from pairing. So fast a quench leaves more disorder than a real glass has, and the composition may really crystallise or unmix. VASP then calculated the cells in r²SCAN+rVV10 at one k-point, without spin. A cell counts as relaxed if no force is over 0.15 eV/Å. A learned potential proposes how the ions follow a strain or a field, and directions in which it slides are pinned. That can leave one cell's modulus a fifth too high. The moduli are Voigt's averages, an upper bound. Neighbours are counted within 1.32 times the cation's usual distance to its three nearest anions, and their means are over the cations. The mean bond length averages each kind of bond's median. The formation energy is from the elements' crystals and molecules, whose runs had their own cutoff and k-meshes, with no correction. The electrons' responses are plain r²SCAN's. The spectrum is of independent electrons on a finer mesh, with the empty bands raised by HSE06's shift. Tauc's line is fitted where α is 30,000 to 100,000 per cm, and no gap is given where it ends well below the cells' lowest transitions. The index is at 633 nm, from ε∞ in a finite field, with that spectrum's dispersion.", "check_against_measurements": {"summary": "Against measurements on dense films and bulk glasses of oxides and oxynitrides, this method's mean error, and its root-mean-square error in a change, were: density 1% low and 5% (45 cases); Young's modulus 18% low and 21% (29 cases); index 1% high and 3% (34 cases); dielectric constant κ 3% low and 37% (76 cases); Tauc gap 13% low and 23% (31 cases, and 1 with no value). Over amorphous materials of all sorts, they were 1% high and 2% for 50 bond lengths, and 1% high and 13% for 53 coordination numbers. No formation energy or thermal conductivity was compared.", "properties": {"density": {"bar": "met", "least_change_taken_as_resolved": "12%"}, "Young's modulus": {"bar": "missed, with an error in a change of 21% (23% among films), against a bar of 11% and 64% for predicting no change", "least_change_taken_as_resolved": "26%"}, "refractive index": {"bar": "missed, with an error in a change of 4.1% among films, against a bar of 3.5% and 19% for predicting no change", "least_change_taken_as_resolved": "7%"}, "dielectric constant κ": {"bar": "missed, with an error in a change of 37% (45% among films), against a bar of 15% and 90% for predicting no change", "least_change_taken_as_resolved": "45%"}, "Tauc gap": {"bar": "missed, with an error in a change of 23%, against a bar of 9% and 39% for predicting no change", "least_change_taken_as_resolved": "26%"}, "mean bond length": {"bar": "missed, with an error in a change of 2.7% among films, against a bar of 2% and 22% for predicting no change", "least_change_taken_as_resolved": "4%"}, "mean coordination number": {"bar": "missed, with an error in a change of 13% (15% among films), against a bar of 10% and 69% for predicting no change", "least_change_taken_as_resolved": "17%"}}}, "atoms_in_the_cell": {"O": 66, "Si": 29, "Ti": 4}, "density_g_per_cm3": 2.425, "youngs_modulus_gpa": 76.39, "mean_coordination": 4.0, "mean_bond_length_angstrom": 1.643, "formation_energy_ev_per_atom": -3.016, "bulk_modulus_gpa": 50.73, "shear_modulus_gpa": 30.579, "failures": [], "structure_from_the_learned_potential": {"cubic_cell_side_angstrom": 11.222, "positions_angstrom": {"O": [[10.162, 1.971, 9.371], [3.598, 5.529, 3.692], [0.163, 11.02, 0.645], [6.18, 9.233, 9.6], [9.951, 8.843, 0.567], [7.486, 11.092, 4.82], [3.109, 9.245, 3.87], [6.259, 2.898, 10.967], [9.538, 2.076, 6.889], [4.414, 8.075, 7.843], [2.411, 0.896, 1.72], [10.046, 0.236, 5.03], [11.094, 4.233, 10.362], [3.714, 2.508, 10.707], [5.085, 2.672, 2.01], [5.185, 2.625, 8.543], [5.639, 9.404, 3.133], [3.621, 2.964, 4.155], [4.823, 6.879, 10.29], [7.295, 8.662, 1.264], [10.349, 4.505, 5.585], [5.415, 5.221, 5.65], [5.101, 10.049, 5.537], [9.854, 7.141, 4.99], [1.272, 4.238, 7.165], [1.281, 8.702, 0.009], [5.198, 0.883, 3.99], [6.947, 3.486, 6.719], [7.611, 1.747, 8.515], [9.045, 5.143, 0.389], [5.007, 9.861, 0.646], [7.088, 4.463, 1.849], [9.081, 9.752, 3.198], [10.996, 9.909, 9.468], [0.188, 0.196, 7.306], [2.328, 3.851, 2.007], [5.898, 1.061, 6.557], [0.138, 6.412, 0.544], [1.045, 2.168, 11.052], [8.763, 1.225, 2.92], [4.787, 4.898, 0.732], [8.783, 4.096, 8.65], [2.739, 6.545, 0.638], [9.714, 2.356, 0.624], [4.881, 7.555, 4.8], [9.496, 3.843, 2.693], [5.267, 0.485, 10.054], [0.517, 2.202, 5.617], [7.181, 6.37, 8.875], [5.024, 7.38, 1.63], [0.053, 1.668, 2.569], [7.947, 5.165, 4.857], [6.307, 3.213, 4.223], [8.8, 6.561, 2.471], [1.412, 4.353, 4.468], [9.811, 6.362, 9.498], [0.928, 10.408, 3.045], [3.555, 9.611, 9.706], [8.899, 6.159, 7.058], [10.513, 9.017, 6.996], [1.316, 7.824, 2.465], [3.107, 6.191, 6.214], [2.291, 7.093, 8.873], [1.834, 9.399, 7.802], [0.789, 8.634, 4.889], [0.481, 6.779, 6.723]], "Si": [[5.041, 2.424, 3.608], [0.583, 3.812, 5.743], [5.96, 0.162, 5.227], [9.032, 2.514, 8.36], [2.702, 4.168, 3.545], [9.797, 2.29, 2.241], [4.231, 6.128, 5.066], [10.363, 5.589, 10.812], [5.872, 3.757, 1.067], [11.18, 9.637, 11.053], [8.611, 5.026, 1.939], [10.969, 7.939, 5.877], [6.389, 2.213, 7.553], [10.68, 1.138, 6.215], [8.63, 5.715, 8.562], [5.733, 8.833, 1.64], [4.333, 6.417, 0.536], [4.99, 10.14, 10.276], [9.298, 5.715, 5.575], [1.553, 9.017, 3.543], [4.63, 9.063, 4.348], [8.852, 11.18, 3.968], [0.289, 9.928, 7.923], [6.678, 4.291, 5.351], [0.886, 0.385, 1.981], [1.389, 7.36, 0.909], [5.134, 2.098, 10.075], [10.79, 2.67, 10.673], [3.006, 8.554, 8.576]], "Ti": [[5.786, 7.578, 8.976], [8.898, 8.384, 1.979], [1.854, 5.973, 7.446], [2.51, 2.464, 0.81]]}}, "structure_relaxed_by_dft": {"cubic_cell_side_angstrom": 11.219, "positions_angstrom": {"O": [[10.152, 1.953, 9.374], [3.598, 5.529, 3.683], [0.173, 11.015, 0.67], [6.188, 9.234, 9.578], [9.965, 8.834, 0.567], [7.475, 11.075, 4.815], [3.115, 9.205, 3.84], [6.259, 2.885, 10.954], [9.546, 2.075, 6.886], [4.416, 8.06, 7.835], [2.422, 0.909, 1.734], [10.041, 0.228, 5.033], [11.099, 4.218, 10.358], [3.708, 2.505, 10.694], [5.07, 2.686, 1.996], [5.178, 2.626, 8.531], [5.651, 9.396, 3.133], [3.595, 2.962, 4.134], [4.814, 6.933, 10.297], [7.318, 8.67, 1.251], [10.327, 4.514, 5.571], [5.38, 5.21, 5.674], [5.077, 10.055, 5.527], [9.844, 7.153, 5.001], [1.254, 4.228, 7.154], [1.293, 8.703, 0.003], [5.197, 0.888, 3.971], [6.951, 3.493, 6.712], [7.605, 1.742, 8.504], [9.053, 5.145, 0.388], [5.008, 9.833, 0.639], [7.086, 4.464, 1.831], [9.099, 9.741, 3.202], [11.005, 9.931, 9.473], [0.213, 0.198, 7.29], [2.31, 3.868, 1.987], [5.891, 1.074, 6.538], [0.158, 6.4, 0.53], [1.043, 2.147, 11.057], [8.761, 1.216, 2.924], [4.788, 4.899, 0.69], [8.786, 4.086, 8.656], [2.756, 6.571, 0.676], [9.713, 2.349, 0.63], [4.891, 7.548, 4.808], [9.487, 3.84, 2.697], [5.264, 0.479, 10.047], [0.507, 2.21, 5.586], [7.175, 6.343, 8.915], [5.072, 7.355, 1.644], [0.057, 1.675, 2.578], [7.918, 5.182, 4.848], [6.279, 3.231, 4.213], [8.801, 6.561, 2.476], [1.392, 4.373, 4.45], [9.821, 6.353, 9.488], [0.938, 10.418, 3.079], [3.556, 9.598, 9.701], [8.866, 6.155, 7.058], [10.507, 9.019, 7.006], [1.266, 7.834, 2.468], [3.066, 6.207, 6.197], [2.3, 7.067, 8.89], [1.831, 9.375, 7.808], [0.811, 8.617, 4.915], [0.464, 6.768, 6.754]], "Si": [[5.022, 2.429, 3.595], [0.565, 3.823, 5.724], [5.948, 0.164, 5.214], [9.031, 2.506, 8.358], [2.685, 4.178, 3.527], [9.792, 2.286, 2.248], [4.214, 6.13, 5.068], [10.373, 5.581, 10.803], [5.869, 3.759, 1.049], [11.189, 9.642, 11.055], [8.61, 5.027, 1.938], [10.968, 7.934, 5.893], [6.387, 2.219, 7.541], [10.686, 1.138, 6.205], [8.624, 5.706, 8.567], [5.755, 8.823, 1.64], [4.345, 6.427, 0.542], [4.994, 10.127, 10.266], [9.271, 5.724, 5.571], [1.548, 9.01, 3.554], [4.634, 9.052, 4.341], [8.848, 11.165, 3.972], [0.296, 9.931, 7.925], [6.656, 4.299, 5.348], [0.898, 0.39, 2.005], [1.389, 7.366, 0.915], [5.126, 2.092, 10.063], [10.788, 2.656, 10.671], [3.008, 8.528, 8.579]], "Ti": [[5.796, 7.577, 8.965], [8.912, 8.38, 1.978], [1.845, 5.952, 7.459], [2.509, 2.466, 0.808]]}}, "run_times": ["melt and quench on the learned potential PET-MAD-S 1.6 (with VASP's single points, to correct its pressure), 6 runs (99 atoms): 4,666 to 8,478 s each on 4 vCPUs (AMD EPYC).", "r²SCAN+rVV10 relaxation in VASP, 6 runs (99 atoms): 265 to 2,709 s each on 16 vCPUs (AMD EPYC, Intel Xeon).", "r²SCAN response to a field in VASP, 4 runs (99 atoms): 759 to 1,898 s each on 16 vCPUs (AMD EPYC, Intel Xeon).", "r²SCAN response to a field in VASP (again, by damped steps, as the Born charges had missed their sum rule), 4 runs (99 atoms): 1,557 to 2,260 s each on 16 vCPUs (AMD EPYC, Intel Xeon).", "r²SCAN+rVV10 force constants in VASP, 4 runs (99 atoms): 568 to 784 s each on 16 vCPUs (AMD EPYC, Intel Xeon).", "r²SCAN+rVV10 elastic constants in VASP, 6 runs (99 atoms): 838 to 3,822 s each on 16 vCPUs (AMD EPYC, Intel Xeon).", "HSE06 levels in VASP, 4 runs (99 atoms): 162 to 326 s each on 16 vCPUs (AMD EPYC, Intel Xeon).", "r²SCAN optical spectrum in VASP, 4 runs (99 atoms): 366 to 592 s each on 16 vCPUs (AMD EPYC, Intel Xeon)."]}